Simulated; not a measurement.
{"formula": "Ag5SnSe6", "space_group": "C2/m", "property": "electric field gradients and quadrupole couplings", "method": {"name": "r²SCAN", "program": "dft", "known_error": "In our tests on 74 crystals, 83 quadrupole couplings of various elements lay typically 10% from the measured ones, and within 25% four times in five, though small ones can be far off."}, "notes": ["The gradients are for atoms at rest. Vzz is the tensor's principal value of largest size. A site's number counts its element's sites in the structure's order.", "Spin–orbit coupling is left out, which can move the gradients at and beside Sn. In our tests it moved some heavy elements' by next to nothing, and Bi's in Bi₂Se₃ by over half."], "caution": "Some of these results are doubtful; see the notes after them.", "structure": {"cell": {"a": 6.942, "b": 11.684, "c": 6.893, "beta": 110.87}, "sites": [["Ag", "2a", 0, 0, 0], ["Ag", "4g", 0, 0.347, 0], ["Ag", "4h", 0, 0.1736, 0.5], ["Sn", "2d", 0, 0.5, 0.5], ["Se", "4i", 0.2254, 0, 0.7127], ["Se", "8j", 0.2191, 0.3372, 0.7621]], "relaxed_in": "r²SCAN", "starting_structure": "a calculated one from the Alexandria database"}, "values": {"sites": {"Ag1": {"Vzz_1e21_V_per_m2": -0.87, "asymmetry": 0.87, "Vzz_axis": "at 43° to its shortest bond (to Se)"}, "Ag2": {"Vzz_1e21_V_per_m2": -7.33, "asymmetry": 0.12, "Vzz_axis": "towards a neighbouring Se"}, "Ag3": {"Vzz_1e21_V_per_m2": 3.44, "asymmetry": 0.4, "Vzz_axis": "at 83° to its shortest bond (to Se)"}, "Sn": {"Vzz_1e21_V_per_m2": 6.69, "asymmetry": 0.05}, "Se1": {"Vzz_1e21_V_per_m2": 5.8, "asymmetry": 0.4}, "Se2": {"Vzz_1e21_V_per_m2": -7.34, "asymmetry": 0.65}}}, "ground_state": {"method": "r²SCAN", "program": "dft", "energy_above_hull_meV_per_atom": 24, "magnetic_order": "none"}, "notes_on_the_results": {"notes": ["At Ag1, a coarser mesh of k-points changes the gradient by 6%.", "By Löwdin's projections, Ag1's d orbitals hold 9.84 electrons, and dxy + dx²−y² − (dxz + dyz)/2 − dz² is +0.03, with z along the axis of Vzz; Ag2's d orbitals hold 9.79 electrons, and dxy + dx²−y² − (dxz + dyz)/2 − dz² is +0.09, with z along the axis of Vzz; Ag3's d orbitals hold 9.77 electrons, and dxy + dx²−y² − (dxz + dyz)/2 − dz² is −0.13, with z along the axis of Vzz. These counts move charge from anions to cations, so they compare only between sites with like neighbours, and to about 0.03 electron. A positive imbalance makes Vzz more positive, but uneven p orbitals, which aren't counted, often outweigh it.", "At Sn, Se1 and Se2, a coarser mesh of k-points may change the gradient by up to a quarter, or by 0.04 × 10²¹ V/m² where it is small.", "Where the asymmetry is near 1, Vzz's sign and axis say little."]}, "run_times": {"this_property": ["r²SCAN single point with electric field gradients, 2 runs (12 atoms): 19 s (360 k-points) and 29 s (720 k-points) on 16 vCPUs.", "r²SCAN single point (12 atoms, 360 k-points): 36 s on 16 vCPUs (Intel Xeon).", "Together these used 22 vCPU-minutes."]}}